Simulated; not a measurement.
{"property": "formation energy and charge levels of a defect in a 2D semiconductor or insulator", "host": "monolayer h-BN (honeycomb)", "formula": "BN", "defect": "an adatom of Mo", "symbol": "Mo_ad", "series": ["Adatoms on monolayer h-BN, with what is put in changing", "Monolayers with Mo as an adatom, with the host changing"], "method": "Plane-wave PAW DFT in our DFT code, on a free-standing monolayer that repeats only in its plane, with no symmetry and no vibrations. r²SCAN+rVV10 made 100 rough relaxations in a cell of 50 sites at one k-point, from different sites, remade bonds, random moves and net spins, and from the lowest neutral shapes among 120 relaxations in the learned potential PET-MAD and in another. r²SCAN+rVV10 relaxed the lowest few at each charge in the main cell of 162 sites at Γ, and HSE06, which has no dispersion here, relaxed the lowest few of those, and each charge's shape at the next. r²SCAN+rVV10 also tried HSE06's lowest. rev-vdW-DF2 relaxed only r²SCAN+rVV10's lowest, or failing that HSE06's. Each of these three functionals has its own lattice, which is held. Forces were brought under 0.025 eV/Å. The charges from −2 to +2 were tried. The screened hybrid is a single point on HSE06's structure. It is r²SCAN with a share of exact exchange that follows the sheet's calculated screening, from 18% at short range to 100% at long range. Spin–orbit coupling is only in the values that name it, which are single points with any moment along the normal. Each listed charge's lowest state in the main cell was tested by our DFT code's search for lower electronic states. A charged cell is corrected to a lone defect by our own form of the dielectric-slab correction (after Komsa and others, Phys. Rev. X 4, 031044), with r²SCAN+rVV10's static polarisabilities and the far atoms' potentials. The large cell has 288 sites.", "lab_check_and_known_error": "This kind missed its lab check for levels, sites and ionisation energies, and passed it for the type of doping. The levels were measured by tunnelling in Mo and W dichalcogenides on substrates, while these sheets are free, and are themselves uncertain by 0.1 to 0.35 eV. With spin–orbit shifts added, HSE06's one-electron levels missed 21 measured depths by 0.30 eV on average (14% of the gap, against a mark of 10%), mostly by being shallower, and ordered 87% of clearly different pairs rightly. Its charge transition levels missed 12 by 0.29 eV (15%), the screened hybrid's by 0.27 (14%), and both ordered only 55% rightly. HSE06 had the measured type of doping in 24 of 26 cases, and the site, shape or spin in 10 of 14, some of them measured on thicker crystals, and two hosts' ionisation energies missed by 3% on average. Before doubtful measurements were set aside those were 25 of 29, 10 of 15 and, for three hosts, 6%. No formation energy was checked against a measurement. In r²SCAN+rVV10, and mostly in Mo and W dichalcogenides, a cell about twice as large moved formation energies and levels by 0.02 eV on average (under 1% of the mean energy or gap), though a shallow carrier's can move by 0.2. In that functional VASP repeated 49 formation energies to 0.02 eV on average (0.7% of their mean size), and 99 levels to under 0.01 eV (0.3% of the gap). In 59 cases from across this kind, a search with three times the starts found an HSE06 state that was over 0.1 eV lower (4% of a typical gap) at 10 of 195 charges, by up to 0.85 eV, though at none in a Mo or W dichalcogenide.", "definitions": "A defect counts as named while its guests stay near their sites and no other atom leaves its own by most of a bond. Other defects of the same atoms, such as swaps, weren't searched in full. Charge transition levels are thermodynamic, between the lowest shapes and spins found at each charge, and include the weakly screened energy of charging a sheet in vacuum. Of the band gaps, only the screened hybrid's and G₀W₀'s have that energy too, so a level just beyond another method's edge (a negative depth) can be inside a free sheet's gap. The screened hybrid's depths can be a few tenths of an eV too large, as its gap is mostly wider than G₀W₀'s and lacks spin–orbit coupling. A substrate or a dielectric would narrow the gap, and make donors and acceptors shallower. A carrier spreads over the cell if its mean weight on the outer half of the atoms is over 60% of that on all. A charge that is only such a carrier isn't counted, and a method that doesn't hold a charge has no value for its levels. A defect that is positive at mid-gap acts as a donor, and one that is negative as an acceptor, while a neutral one may still be a deep trap. There two charges are given where a level lies within 0.1 eV, and a neutral defect's spread carrier counts as given up. The screening length is 2π times the in-plane polarisability. One-electron levels are Kohn–Sham eigenvalues above that method's valence band, aligned by the far atoms with no charge correction. They're among the ten bands on either side of the last filled one, less those that spread over the cell. Without spin or spin–orbit coupling each holds two electrons. HSE06's solid reservoirs have r²SCAN+rVV10's cells, which are scaled to its own minimum unless they hold layers, chains or molecules. In a limit that is rich in one of the host's elements, the monolayer sets the other's, and no further compound is considered. A method in which the monolayer is unstable against its elements has no such limits. Heights count from the bent sheet, and nearest atoms are in Å from the defect's middle, with z along the normal. Moments are Hirshfeld's. A small v is a vacancy.", "notes": ["The bottom of this sheet's conduction band is a weakly bound state near the vacuum level, so depths from it are less sure.", "Mo_ad(0) is counted, in r²SCAN+rVV10 and the runs that start from it, with another shape. There: One Mo lies 3.01 Å from the sheet's middle plane, in line with a site of N along the normal, with 1 N at 3.02 Å and 3 B at 3.32 (×2) and 3.39 Å.", "Mo_ad(-1) is counted, in r²SCAN+rVV10 and the runs that start from it, with another shape. There: One Mo lies 3.41 Å from the sheet's middle plane, in line with a site of B along the normal, with 1 B at 3.41 Å. No covalent bond's length joins the Mo to the sheet.", "At the charge +2, HSE06 didn't hold a further hole at the defect.", "At the charge -2 the atoms ended in HSE06 as another defect than when neutral, or didn't settle, so the levels and the stable charges leave it out."], "host_values": {"lattice_constants_Å": {"HSE06": [2.495], "r²SCAN+rVV10": [2.499], "rev-vdW-DF2": [2.509]}, "bonds_in_HSE06_Å": {"B–N": [1.44]}, "band_gap_eV": {"HSE06": 5.67, "screened hybrid": 7.72, "r²SCAN+rVV10": 5.21, "rev-vdW-DF2": 4.36, "r²SCAN+rVV10 with spin–orbit coupling": 5.21, "G₀W₀ from r²SCAN, on HSE06's structure": 7.34}, "valence_band_from_the_vacuum_eV": {"HSE06": -6.57, "screened hybrid": -7.85, "r²SCAN+rVV10": -6.04, "rev-vdW-DF2": -5.97, "r²SCAN+rVV10 with spin–orbit coupling": -6.04}, "static_screening_length_in_r²SCAN+rVV10_Å": 8.6, "formation_energy_eV_per_formula_unit": {"HSE06": -2.67, "r²SCAN+rVV10": -2.69, "rev-vdW-DF2": -2.55}}, "formation_energy_when_neutral_eV": {"caution": "Some of these results are doubtful; see the notes after them.", "from bcc Mo": {"HSE06": 5.25, "r²SCAN+rVV10": 5.74, "rev-vdW-DF2": 6.5, "r²SCAN+rVV10 in the large cell": 5.74}, "notes_on_the_results": {"caution": ["At the charge 0, r²SCAN+rVV10 has another shape or spin than HSE06, and rev-vdW-DF2 starts from that."]}}, "energy_released_as_the_free_neutral_atom_joins_the_sheet_eV": {"HSE06": 0.02, "r²SCAN+rVV10": 0.25, "rev-vdW-DF2": 0.26, "r²SCAN+rVV10 in the large cell": 0.25}, "charge_with_the_Fermi_level_at_mid_gap": {"HSE06": "0", "screened hybrid": "0", "r²SCAN+rVV10": "0", "rev-vdW-DF2": "0"}, "charges_stable_within_the_gap": {"HSE06": [1, 0], "screened hybrid": [1, 0, -1]}, "charge_transition_levels": [{"transition": "(+1/0)", "caution": "Some of these results are doubtful; see the notes after them.", "from_the_vacuum_eV": {"HSE06": -5.08, "screened hybrid": -5.15, "r²SCAN+rVV10": -5.06, "rev-vdW-DF2": -5.12, "r²SCAN+rVV10 with spin–orbit coupling": -5.06, "r²SCAN+rVV10 in the large cell": -5.06}, "above_the_valence_band_eV": {"HSE06": 1.49, "screened hybrid": 2.69, "r²SCAN+rVV10": 0.98, "rev-vdW-DF2": 0.86, "r²SCAN+rVV10 with spin–orbit coupling": 0.98, "r²SCAN+rVV10 in the large cell": 0.98}, "below_the_conduction_band_eV": {"HSE06": 4.18, "screened hybrid": 5.03, "r²SCAN+rVV10": 4.23, "rev-vdW-DF2": 3.51, "r²SCAN+rVV10 with spin–orbit coupling": 4.23, "r²SCAN+rVV10 in the large cell": 4.22}, "notes_on_the_results": {"caution": ["At the charge 0, r²SCAN+rVV10 has another shape or spin than HSE06, and rev-vdW-DF2 starts from that."]}}, {"transition": "(0/-1)", "caution": "Some of these results are doubtful; see the notes after them.", "from_the_vacuum_eV": {"HSE06": -0.84, "screened hybrid": -0.78, "r²SCAN+rVV10": -0.81, "rev-vdW-DF2": -1.53, "r²SCAN+rVV10 with spin–orbit coupling": -0.81, "r²SCAN+rVV10 in the large cell": -0.87}, "above_the_valence_band_eV": {"HSE06": 5.73, "screened hybrid": 7.07, "r²SCAN+rVV10": 5.23, "rev-vdW-DF2": 4.45, "r²SCAN+rVV10 with spin–orbit coupling": 5.23, "r²SCAN+rVV10 in the large cell": 5.17}, "below_the_conduction_band_eV": {"HSE06": -0.06, "screened hybrid": 0.65, "r²SCAN+rVV10": -0.03, "rev-vdW-DF2": -0.08, "r²SCAN+rVV10 with spin–orbit coupling": -0.03, "r²SCAN+rVV10 in the large cell": 0.04}, "notes_on_the_results": {"caution": ["In HSE06, the screened hybrid, r²SCAN+rVV10, rev-vdW-DF2, r²SCAN+rVV10 with spin–orbit coupling and r²SCAN+rVV10 in the large cell electrons reach far into the cell's vacuum, so that state may not be bound. At the charge 0, r²SCAN+rVV10 has another shape or spin than HSE06, and rev-vdW-DF2 starts from that. At the charge -1, r²SCAN+rVV10 has another shape or spin than HSE06, and rev-vdW-DF2 starts from that."]}}], "agreement_of_the_methods": "HSE06, r²SCAN+rVV10 and rev-vdW-DF2 agree on the sign of the formation energy from the elements, and span 1.25 eV, or 19% of the largest. HSE06, screened hybrid, r²SCAN+rVV10 and rev-vdW-DF2 agree on its charge at mid-gap. From the vacuum, the 4 functionals' (+1/0) levels span 0.09 eV, or 2% of HSE06's gap. From the vacuum, the 4 functionals' (0/-1) levels span 0.75 eV, or 13% of HSE06's gap.", "states": [{"charge": 1, "method": "HSE06", "net_spin_μB": 5, "structure": "One Mo lies 2.40 Å from the sheet's middle plane, in line with a site of N along the normal, with 1 N at 2.22 Å and 3 B at 2.81 Å. The sheet bends by 0.3 Å across the cell.", "largest_moments_μB": ["Mo 4.68"], "Bader_charges_e": ["Mo +0.81"], "one_electron_levels_in_the_gap_eV": {"HSE06": ["2.15: up, empty, 86% on Mo, 9% on N, 5% on B", "4.36 (×2): up, empty, 56% on Mo, 23% on B, 21% on N", "5.58: up, empty, 64% on B, 31% on N, 5% on Mo", "5.67 (×2): up, empty, 68% on B, 26% on N, 6% on Mo", "3.17: down, empty, 77% on Mo, 12% on N, 11% on B", "3.54 (×2): down, empty, 73% on Mo, 15% on B, 12% on N", "3.96 (×2): down, empty, 91% on Mo, 5% on N", "4.03: down, empty, 84% on Mo, 10% on B, 6% on N", "5.45 (×2): down, empty, 40% on Mo, 34% on B, 26% on N", "5.64: down, empty, 63% on B, 29% on N, 7% on Mo"], "r²SCAN+rVV10 with spin–orbit coupling": ["1.38: empty", "2.68: empty", "2.74 (×2): empty", "3.09: empty", "3.24: empty", "3.59: empty", "3.66: empty", "3.74: empty", "4.84: empty", "4.93 (×4): empty", "4.95: empty", "5.10 (×2): empty", "5.17 (×2): empty", "5.20: empty"]}, "charge_correction_eV": 1.01, "nearest_atoms": ["Mo 0.00 0.00 2.66", "N 0.02 0.01 0.44", "B 0.02 -1.47 0.26", "B -1.26 0.75 0.26", "B 1.30 0.75 0.26"]}, {"charge": 0, "method": "HSE06", "net_spin_μB": 6, "structure": "One Mo lies 3.93 Å from the sheet's middle plane, bridging two atoms, with 1 B at 3.97 Å and 1 N at 4.02 Å. No covalent bond's length joins the Mo to the sheet.", "largest_moments_μB": ["Mo 5.88"], "Bader_charges_e": ["Mo +0.03"], "one_electron_levels_in_the_gap_eV": {"HSE06": ["1.15 (×5): up, filled, 99% on Mo", "1.83: up, filled, 92% on Mo", "5.44 (×2): up, empty, 69% on Mo, 16% on N, 15% on B", "5.55: up, empty, 53% on Mo, 24% on N, 23% on B", "4.92: down, empty, 70% on Mo, 15% on N, 14% on B"], "r²SCAN+rVV10 with spin–orbit coupling": ["1.29: filled", "1.35 (×2): filled", "1.44 (×2): filled", "1.83: filled", "4.81 (×2): empty", "4.88: empty", "5.20: empty"]}, "nearest_atoms": ["Mo 0.00 0.00 3.96", "B 0.51 0.28 0.03", "N -0.74 -0.44 0.03", "N 0.50 1.73 0.03", "N 1.75 -0.44 0.03", "B -1.99 0.28 0.03", "B -0.74 -1.88 0.03"]}, {"charge": -1, "method": "HSE06", "net_spin_μB": 5, "structure": "One Mo lies 4.17 Å from the sheet's middle plane, in line with a site of B along the normal, with 1 B at 4.18 Å. No covalent bond's length joins the Mo to the sheet. The sheet bends by 0.2 Å across the cell.", "largest_moments_μB": ["Mo 5.22"], "Bader_charges_e": ["Mo -0.71"], "one_electron_levels_in_the_gap_eV": {"HSE06": ["3.29 (×5): up, filled, 99% on Mo", "3.67: up, filled, 91% on Mo, 5% on B, 5% on N", "5.18: down, filled, 69% on Mo, 16% on B, 15% on N", "5.56: down, empty, 51% on N, 46% on B"], "r²SCAN+rVV10 with spin–orbit coupling": ["0.12 (×3): filled", "2.80: filled", "2.92 (×2): filled", "2.96: filled", "3.01: filled", "3.07: filled", "4.51: filled", "4.79: empty"]}, "charge_correction_eV": 1.22, "nearest_atoms": ["Mo 0.00 0.00 4.07", "B 0.13 0.05 -0.10", "N -1.12 -0.67 -0.10", "N 0.13 1.49 -0.12", "N 1.38 -0.67 -0.13"]}], "lowest_neutral_shapes_of_the_search": [{"method": "r²SCAN+rVV10, roughly, in the small cell", "above_the_lowest_eV": 0.0, "net_spin_μB": 6, "structure": "One Mo lies 3.04 Å from the sheet's middle plane, in line with a site of N along the normal, with 1 N at 3.05 Å and 3 B at 3.32, 3.38 and 3.41 Å. No covalent bond's length joins the Mo to the sheet."}, {"method": "r²SCAN+rVV10, roughly, in the small cell", "above_the_lowest_eV": 0.0, "net_spin_μB": 6, "structure": "One Mo lies 3.07 Å from the sheet's middle plane, leaning from its nearest atom, with 1 B at 3.10 Å."}, {"method": "r²SCAN+rVV10, roughly, in the small cell", "above_the_lowest_eV": 0.94, "net_spin_μB": 4, "structure": "One Mo lies 2.23 Å from the sheet's middle plane, bridging two atoms, with 1 N at 2.19 Å and 3 B at 2.27 and 2.83 (×2) Å. The sheet bends by 0.2 Å across the cell."}, {"method": "r²SCAN+rVV10, roughly, in the small cell", "above_the_lowest_eV": 1.77, "net_spin_μB": 2, "structure": "One Mo lies 1.81 Å from the sheet's middle plane, in a hollow, with 3 B at 2.22 and 2.35 (×2) Å and 3 N at 2.27 (×2) and 2.55 Å."}], "run_times": ["r²SCAN+rVV10 single point in our DFT code (50 atoms): 9 s on 4 vCPUs (AMD EPYC).", "r²SCAN+rVV10 rough relaxations of the search, up to eight in turn, in our DFT code, 20 runs (51 atoms): 45 to 4,378 s each on 4 vCPUs (AMD EPYC, Intel Xeon).", "relaxations with a learned potential, and not DFT (51 atoms): 10 s on one shared H100.", "relaxations with the learned potential PET-MAD, and not DFT (51 atoms): 76 s on 16 vCPUs (Intel Xeon).", "r²SCAN+rVV10 single point in our DFT code, 5 runs (162 to 163 atoms): 28 to 268 s each on 16 vCPUs (AMD EPYC, Intel Xeon).", "r²SCAN+rVV10 relaxation in our DFT code, 16 runs (163 atoms): 100 to 8,561 s each on 16 vCPUs (AMD EPYC, AMD EPYC 9755, Intel Xeon, Intel Xeon 6975P-C, Intel Xeon Platinum 8488C).", "HSE06 single point in our DFT code (162 atoms): 16 s on one H200.", "HSE06 relaxation in our DFT code, 6 runs (163 atoms): 572 to 3,430 s each on 16 vCPUs (AMD EPYC, AMD EPYC 9755, Intel Xeon).", "HSE06 relaxation in our DFT code, 4 runs (163 atoms): 25 to 58 s each on one H100.", "HSE06 search for a lower electronic state in our DFT code, 3 runs (163 atoms): 31 to 39 s each on one H100.", "r²SCAN+rVV10 search for a lower electronic state in our DFT code, 4 runs (163 atoms): 152 to 899 s each on 16 vCPUs (AMD EPYC, Intel Xeon).", "screened hybrid single point in our DFT code (162 atoms): 33 s on one H200.", "screened hybrid single point with a search for a lower electronic state in our DFT code, 3 runs (163 atoms): 87 to 140 s each on one H100.", "rev-vdW-DF2 single point in our DFT code (162 atoms): 27 s on 16 vCPUs (AMD EPYC).", "rev-vdW-DF2 relaxation with a search for a lower electronic state in our DFT code, 3 runs (163 atoms): 160 to 362 s each on 16 vCPUs (AMD EPYC, Intel Xeon).", "r²SCAN+rVV10 spin–orbit single point in our DFT code (162 atoms): 14 s on one H200.", "r²SCAN+rVV10 spin–orbit single point with a search for a lower electronic state in our DFT code, 3 runs (163 atoms): 27 to 61 s each on one H100.", "r²SCAN+rVV10 single point in our DFT code (288 atoms): 11 s on one H200.", "r²SCAN+rVV10 relaxation in our DFT code, 3 runs (289 atoms): 18 to 59 s each on one H100."]}